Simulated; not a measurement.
{"formula": "ScRuCu2", "space_group": "P4/mmm", "property": "Mössbauer parameters", "of": {"nucleus": "99Ru"}, "method": {"name": "r²SCAN", "program": "dft", "known_error": "In our tests its isomer shifts missed 11 measured ones by 0.06 mm/s on average, of a range of 1.9."}, "notes": ["The parameters are for atoms at rest. Velocities are for the γ ray of 89.4 keV. The coupling is eQVzz, for the excited level's tabulated quadrupole moment Q of +231 mb (Stone, IAEA, INDC(NDS)-0833, 2021).", "The hyperfine field rests on the calculated magnetic order, leaves out its orbital and dipolar parts, which can be as large, and isn't given as a value. In our tests on two oxides, with parallel spins, it was 0.9 and 2.9 times the measured one.", "The isomer shift is against Ru metal, from the density at the nucleus by a straight line that is fitted to the measured shifts of 11 sites. Four of those are complex ions, which we calculated in salts of our own choice. We haven't compared this nucleus's calculated couplings with measured ones.", "The gradients are those of the magnetic state, whose order, uneven filling of the orbitals or slight distortion can give a site a gradient or an asymmetry that the structure's symmetry forbids.", "The remaining notes are on the crystal's structure and ground state.", "r²SCAN can give a metal moments that are too large, or that the real one lacks, and can choose the wrong order."], "caution": "The crystal's structure or ground state is in some doubt; see the notes after the results.", "structure": {"cell": {"a": 3.754, "c": 3.966}, "sites": [["Sc", "1a", 0, 0, 0], ["Ru", "1c", 0.5, 0.5, 0], ["Cu", "2e", 0, 0.5, 0.5]], "relaxed_in": "r²SCAN", "starting_structure": "a calculated one from the Alexandria database"}, "values": {"sites": {"Ru": {"isomer_shift_mm_per_s": -0.27, "quadrupole_coupling_mm_per_s": -0.34, "Vzz_1e21_V_per_m2": -4.42, "asymmetry": 0, "Vzz_axis": "along c", "contact_hyperfine_field_T": null}}}, "ground_state": {"method": "r²SCAN", "program": "dft", "energy_above_hull_meV_per_atom": 89, "magnetic_order": "ferromagnetic"}, "notes_on_the_results": {"notes": ["At Ru the calculation gives a contact hyperfine field of −1.8 T, counted as positive along the crystal's net spin moment.", "By Löwdin's projections, Ru's d orbitals hold 7.70 electrons, and dxy + dx²−y² − (dxz + dyz)/2 − dz² is +0.17, with z along the axis of Vzz. These counts move charge from anions to cations, so they compare only between sites with like neighbours, and to about 0.03 electron. A positive imbalance makes Vzz more positive, but uneven p orbitals, which aren't counted, often outweigh it.", "The remaining notes are on the crystal's structure and ground state.", "The ground state leaves out spin–orbit coupling, which is strong on Ru, and can change or remove the moments, and with them the order and any gap."]}, "run_times": {"this_property": ["r²SCAN single point with electric field gradients, 2 runs (4 atoms, spin-polarised): 38 s (6,776 k-points) and 1.9 min (17,640 k-points) on 16 vCPUs (Intel Xeon).", "r²SCAN single point (4 atoms, 4,608 k-points, spin-polarised): 2.5 min on 4 vCPUs (Intel Xeon).", "Together these used 50 vCPU-minutes."]}}